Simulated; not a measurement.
{"formula": "Co4Ni4Ir", "space_group": "I4/mmm", "property": "Bader charges", "method": {"name": "r²SCAN, with Bader's analysis of the density", "program": "our DFT code", "known_error": "In our tests on over 100 crystals, our DFT code's and VASP's mean charges of an element differed by 0.01 e in the median, and by about 0.3 e at most, in perchlorates, where our DFT code's match a calculation with all the electrons."}, "notes": ["A Bader charge is not an oxidation state: in a salt it's usually smaller, and in an alloy it also counts how the atoms share the space.", "Our own script averages the atoms' charges, and gives any maximum of the density on a bond between two like atoms of a non-metal or metalloid to those atoms.", "Electrons between the atoms, as in an electride, count as an atom's unless the density has a maximum there.", "The values leave out spin–orbit coupling.", "The remaining notes are on the crystal's structure and ground state.", "r²SCAN puts the magnetic metals Cr, Fe and Co too low in energy beside many of their compounds, so one that has been made can seem unstable, most of all where that element is among its competing phases.", "The magnetic orders were compared without spin–orbit coupling, which is strong on Ir, and can change which is lowest.", "r²SCAN can give a metal moments that are too large, or that the real one lacks, and can choose the wrong order."], "structure": {"cell": {"a": 7.461, "c": 3.59}, "sites": [["Co", "8i", 0.3397, 0, 0], ["Ni", "8h", 0.3298, 0.3298, 0], ["Ir", "2a", 0, 0, 0]], "relaxed_in": "r²SCAN", "starting_structure": "a calculated one from the Alexandria database"}, "values": {"mean_charges_e": {"Co": 0.17, "Ni": 0.0, "Ir": -0.66}, "mean_basin_volumes_Å3": {"Co": 10.4, "Ni": 10.5, "Ir": 16.3}}, "ground_state": {"method": "r²SCAN", "program": "our DFT code", "energy_above_hull_meV_per_atom": 26, "magnetic_order": "ferromagnetic"}, "run_times": {"this_property": ["Our DFT code, r²SCAN single point with Bader charges (9 atoms, 1,029 k-points, spin-polarised): 2.8 min on 4 vCPUs (Intel Xeon)."]}}